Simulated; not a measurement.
{"what": "The passage of one Au atom through monolayer 1H-WS₂ with a vacancy of one W and all its six S neighbours.", "series": ["Metals through monolayer 1H-WS₂ with a vacancy of one W and all its six S neighbours (the metal changes)", "Au through openings in monolayer 1H-WS₂ (the opening changes)"], "method": "Plane-wave PAW DFT in our DFT code, with a smooth cutoff about 420 eV, Gaussian smearing of 0.01 eV, a dipole correction and a search for lower electronic states at each minimum and top. Structures, and every value that names no other method, are from r²SCAN+rVV10 on Γ alone, at its own lattice constant. The values of HSE06+rVV10, rev-vdW-DF2, RPBE are single points at those structures, and not their own minima or saddles. HSE06's rVV10 has our DFT code's own fitted damping. RPBE has no dispersion. Each value under energies includes the change that r²SCAN+rVV10 gave on a Γ-centred 3×3 k-mesh. The periodic cell is neutral, with one guest, and the sheet free-standing, with no substrate, metal film or field. Energies are static, with no zero-point or thermal terms, and with collinear spin and no spin–orbit coupling.", "search": "The learned potential PET-MAD-S 1.6 proposed the structures: it dropped the atom on up to ten spots of each face (or of one, where they're alike) and put it at 16 random places in the sheet, all within 3.8 Å of the defect's middle. The minima and tops given here were then relaxed in r²SCAN+rVV10, with every atom free and the cell fixed, the tops by a climbing elastic band. The atom was also dropped into the widest channel in r²SCAN+rVV10 itself. The path is the lowest over all those hops, which may be joined through copies by symmetry. Hops that looked far lower than the highest weren't climbed. No path was tried on which the atom stays behind in place of one of the sheet's, so a lower route may exist.", "lab_check": "The barriers are unchecked, as we found no measured one for a metal's passage through a known opening. Against related measurements, mostly on supported sheets or bulk crystals, r²SCAN+rVV10 missed two of our marks. Taking a top under the free atom's energy plus 0.3 eV as passable, it gave 4 of 5 reported outcomes (3 of them inferred with DFT's help), but not the only one that was blocked, Au at bilayer silica. For K on graphene it gave a binding 46% (0.46 eV) stronger, and a height just over 7% lower, than those on graphite, against marks of 25% and 7%. It met our marks on 6 bond lengths in graphene's holes (1.2% off on average; 4 are EXAFS fits of N-doped carbon powders) and on adatoms' sites and magnetism (5 of 6 right, but not Co's site).", "known_errors": "The search can miss a lower path or minimum. A second one, with other random starts and twice the effort, moved 5 of 58 random cases' barriers by over 0.1 eV: one down by 0.4 eV (53%), and four up by 8 to 14%. Another learned potential led DFT to a barrier over 0.1 eV lower in 2 of 27 (by 4 to 5%), and to such a deeper minimum in 1 of 28 (by 7% of its binding). Cells about twice as large moved 10 barriers by 0.05 eV on average (1.5% of their mean, but 45% of the smallest), and their binding energies by up to 7%, though the cases that depend most on the k-mesh weren't among them. In 4 cases VASP, on the same structures, differed by up to 0.02 eV in the barrier (at most 8%) and up to 0.13 eV in the binding energy (29% of that one).", "definitions": "A minimum counts if the guest has pulled none of the sheet's atoms from its place and lies within 4.6 Å of the defect's axis, or else only where no other was found. A landing is the lowest such one that an atom dropped from that side relaxed into, which can lie within the sheet, or at which the proposed paths stopped at over 2.1 Å from the middle on that side, if the way from there has the same top. A barrier is the path's top over that landing, so it leaves out the energy to get away again afterwards. The binding energy is the free atom's and the empty sheet's, less that of the deepest minimum that counts, which needn't lie on the path. A height is over the sheet's middle plane, as that lies about the atom. The solid metal is fcc Au.", "empty_sheet": {"cell": "W26S48", "unstrained_lattice_constant_A": 3.17, "faces_are_alike": true, "widest_straight_channel_radius_to_the_nuclei_A": 3.11, "cell_moment_muB": {"r²SCAN+rVV10": 4.0, "HSE06+rVV10": 4.0, "rev-vdW-DF2": 2.0, "RPBE": 4.0}, "highest_filled_and_lowest_empty_level_from_the_upper_vacuum_eV": {"r²SCAN+rVV10": [-5.6, -5.21], "HSE06+rVV10": [-5.9, -5.0]}, "about": "This is the lowest form that was found from starts near the plain cut. One whose atoms have hopped to other sites could be lower.", "largest_move_as_the_opening_relaxed_A": 0.34}, "free_atom_moment_muB": {"r²SCAN+rVV10": 1.0, "HSE06+rVV10": 1.0, "rev-vdW-DF2": 1.0, "RPBE": 1.0}, "outcome": "From above the atom relaxes as far as it does from below, so no barrier was found on the way in. What holds it back is the depth of its minimum. In r²SCAN+rVV10 the opening holds the atom 5.3 eV more tightly than the perfect sheet does, so getting away costs more than passing.", "energies": {"barrier_from_above_eV": {"r²SCAN+rVV10": 0.0}, "binding_energy_eV": {"r²SCAN+rVV10": 6.3, "HSE06+rVV10": 5.97, "rev-vdW-DF2": 6.1, "RPBE": 5.21}, "deepest_minimum_over_the_solid_metal_eV": {"r²SCAN+rVV10": -2.48}, "deepest_minimum_over_an_adatom_on_the_perfect_sheet_eV": {"r²SCAN+rVV10": -5.33, "HSE06+rVV10": -5.24, "rev-vdW-DF2": -5.28, "RPBE": -4.95}}, "agreement": {"binding_energy": "The 4 functionals span 1.09 eV (17% of r²SCAN+rVV10's value), and agree on the sign."}, "landing_from_above": {"height_A": 0.0, "nearest_neighbours_A": {"W": [2.96, 2.96, 2.97, 2.98, 2.98, 2.98]}, "guest_hirshfeld_moment_muB": 0.04, "guest_bader_charge_e": -0.78, "largest_move_of_a_sheet_atom_A": 0.27, "cell_moment_muB": {"r²SCAN+rVV10": 1.0, "HSE06+rVV10": 1.0, "rev-vdW-DF2": 1.0, "RPBE": 1.0}, "highest_filled_and_lowest_empty_level_from_the_upper_vacuum_eV": {"r²SCAN+rVV10": [-5.72, -5.52], "HSE06+rVV10": [-5.89, -5.45]}}, "structures": {"about": "Cartesian positions in Å, from r²SCAN+rVV10, of the guest and of 24 of the sheet's atoms about its way.", "cell": [[14.265, 8.236, 0.0], [-14.265, 8.236, 0.0], [0.0, 0.0, 17.0]], "empty": ["W 3.11 -0.20 0.00", "S 4.69 -0.93 1.57", "S 4.69 -0.93 -1.57", "S -2.88 1.66 1.50", "S -2.88 1.66 -1.50", "W -1.35 2.82 0.00", "S -1.54 4.54 1.58", "S -1.54 4.54 -1.58", "W 1.37 2.82 0.00", "S 2.90 1.68 1.51", "S 2.90 1.68 -1.51", "S 1.55 4.55 1.58", "S 1.55 4.55 -1.58", "W -1.76 -2.60 0.00", "S -0.01 -3.35 1.51", "S -0.01 -3.35 -1.51", "W 1.73 -2.59 0.00", "S 3.15 -3.60 1.57", "S 3.15 -3.60 -1.57", "S -3.16 -3.61 1.58", "S -3.16 -3.61 -1.58", "S -4.70 -0.94 1.58", "S -4.70 -0.94 -1.58", "W -3.11 -0.24 0.00"], "landing_from_above": ["Au 0.00 0.00 0.00", "W 2.97 -0.09 0.00", "S 4.61 -0.89 1.55", "S 4.61 -0.89 -1.54", "S -3.01 1.75 1.55", "S -3.01 1.75 -1.55", "W -1.43 2.62 0.00", "S -1.55 4.44 1.55", "S -1.55 4.44 -1.55", "W 1.41 2.62 0.00", "S 3.00 1.73 1.54", "S 3.00 1.73 -1.54", "S 1.54 4.44 1.55", "S 1.54 4.44 -1.55", "W -1.50 -2.55 0.00", "S 0.01 -3.48 1.56", "S 0.01 -3.48 -1.55", "W 1.55 -2.55 0.00", "S 3.07 -3.57 1.55", "S 3.07 -3.57 -1.55", "S -3.06 -3.55 1.54", "S -3.06 -3.55 -1.54", "S -4.61 -0.87 1.54", "S -4.61 -0.87 -1.54", "W -2.96 -0.03 0.00"]}, "run_times": ["relaxation with r²SCAN+rVV10 in our DFT code (3 atoms): 5 s on 8 vCPUs (AMD EPYC).", "starting structures, relaxed by the learned potential PET-MAD-S 1.6 (74 atoms): 61 s on 4 vCPUs (AMD EPYC).", "r²SCAN+rVV10 relaxations in our DFT code, with searches for lower electronic states, 22 runs (74 to 75 atoms): 188 to 1,466 s each on 16 vCPUs (AMD EPYC).", "a search for resting places and paths, by the learned potential PET-MAD-S 1.6 (75 atoms): 205 s on 8 vCPUs (AMD EPYC).", "single points in our DFT code, with searches for lower electronic states, by r²SCAN+rVV10, rev-vdW-DF2, RPBE, 3 runs (1 to 75 atoms): 47 to 2,173 s each on 16 vCPUs (AMD EPYC).", "HSE06+rVV10 single point in our DFT code, started from r²SCAN+rVV10's, with searches for lower electronic states, 3 runs (1 to 75 atoms): 10 to 128 s each on one H200.", "r²SCAN+rVV10 relaxation of the solid metal in our DFT code (1 atoms): 17 s on 8 vCPUs (AMD EPYC)."]}